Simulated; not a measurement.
{"formula": "CuFe2(PO4)3", "space_group": "C2/c", "property": "Bader charges", "method": {"name": "r²SCAN+U (U = 3 eV on Cu and 2.5 eV on Fe), with Bader's analysis of the density", "program": "our DFT code", "known_error": "In our tests on over 100 crystals, our DFT code's and VASP's mean charges of an element differed by 0.01 e in the median, and by about 0.3 e at most, in perchlorates, where our DFT code's match a calculation with all the electrons."}, "notes": ["Sites are numbered by element in the order of the structure's list, and are given only where an element's atoms differ by 0.05 e or more.", "A Bader charge is not an oxidation state: in a salt it's usually smaller, and in an alloy it also counts how the atoms share the space.", "Our own script averages the atoms' charges, and gives any maximum of the density on a bond between two like atoms of a non-metal or metalloid to those atoms.", "Electrons between the atoms, as in an electride, count as an atom's unless the density has a maximum there.", "The remaining notes are on the crystal's structure and ground state.", "r²SCAN+U can choose the wrong magnetic order, or give one to a crystal that really has none.", "With a U, an order of the d orbitals can distort a crystal far more than it really does."], "caution": "The crystal's structure or ground state is in some doubt; see the notes after the results.", "values": {"mean_charges_e": {"Cu": 1.38, "Fe": 2.08, "P": 3.9, "O": -1.44}, "charges_of_unlike_sites_e": {"O1": -1.41, "O2": -1.46, "O3": -1.45, "O4": -1.47, "O5": -1.44, "O6": -1.39}, "mean_basin_volumes_Å3": {"Cu": 10.5, "Fe": 7.3, "P": 2.8, "O": 15.0}}, "structure": {"cell": {"a": 14.239, "b": 8.524, "c": 8.719, "beta": 125.34}, "sites": [["Cu", "4c", 0.25, 0.25, 0], ["Fe", "8f", 0.1068, 0.2484, 0.1469], ["P", "4e", 0, 0.9539, 0.25], ["P", "8f", 0.15, 0.4049, 0.5357], ["O", "8f", 0.035, 0.3582, 0.4984], ["O", "8f", 0.0558, 0.0535, 0.179], ["O", "8f", 0.0961, 0.1504, 0.9114], ["O", "8f", 0.1608, 0.3531, 0.3809], ["O", "8f", 0.1713, 0.4156, 0.0573], ["O", "8f", 0.236, 0.3283, 0.7291]], "relaxed_in": "r²SCAN+U (U = 3 eV on Cu and 2.5 eV on Fe)", "starting_structure": "a calculated one from the Materials Project"}, "ground_state": {"method": "r²SCAN+U", "program": "our DFT code", "energy_above_hull_meV_per_atom": 82, "magnetic_order": "ferrimagnetic"}, "notes_on_the_results": {"notes": ["The remaining notes are on the crystal's structure and ground state.", "The crystal's relaxation began in space group R-3c with 36 atoms in the primitive cell, and didn't keep that symmetry.", "The ground state's Fermi level lies about 0.4 eV below a gap of about 1.4 eV, with 2 holes between them for every 36 atoms.", "The crystal comes out as a metal with its U, which suits insulators: a U favours moments, and an order of charges or orbitals that would open a gap can be missed."]}, "run_times": {"this_property": ["Our DFT code, r²SCAN+U single point with Bader charges (36 atoms, 192 k-points, spin-polarised): 1.8 min on 16 vCPUs (AMD EPYC)."]}}